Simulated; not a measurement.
{"formula": "Sr2Hf7O16", "space_group": "R-3", "property": "effective masses", "method": {"name": "r²SCAN without spin–orbit coupling or phonons, as the bare bands' conductivity masses, averaged over each edge's carriers at 300 K", "program": "The DFT code and BoltzTraP2 26.3.1", "known_error": "We have no test on bands as narrow as its holes', whose masses depend strongly on the functional, and whose real carriers often hop as small polarons, while in our tests the electrons' masses of 12 semiconductors were 8% off HSE06's."}, "notes": ["A carrier's mass is the harmonic mean over directions.", "The distance to the next band is the least at one k-point, among the states within 0.1 eV of the edge.", "Coordinates of k are in the reciprocal axes of the conventional cell.", "The remaining notes are on the crystal's structure and ground state.", "The gap in r²SCAN is typically 20 to 30% too narrow, by our tests."], "structure": {"cell": {"a": 6.376, "c": 26.664}, "sites": [["Sr", "6c", 0, 0, 0.3337], ["Hf", "3a", 0, 0, 0], ["Hf", "18f", 0.0022, 0.3703, 0.8848], ["O", "6c", 0, 0, 0.2362], ["O", "6c", 0, 0, 0.4296], ["O", "18f", 0.0053, 0.2785, 0.9574], ["O", "18f", 0.0129, 0.2864, 0.1367]], "relaxed_in": "r²SCAN", "starting_structure": "a calculated one from the Materials Project"}, "values": {"electron_mass_mₑ": 2.9, "electron_masses_by_direction_mₑ": {"in the ab plane": 2.2, "along c": 9.2}, "electron_density_of_states_mass_mₑ": 6.5, "effective_density_of_conduction_states_at_300_K_per_cm3": 4.1e+20, "conduction_bottom_at": "near k = (0.61, −0.32, 1.28)", "distance_to_the_next_conduction_band_eV": 0.11, "hole_mass_mₑ": 4.0, "hole_masses_by_direction_mₑ": {"in the ab plane": 2.8, "along c": 28}, "hole_density_of_states_mass_mₑ": 4.2, "effective_density_of_valence_states_at_300_K_per_cm3": 2.2e+20, "valence_top_at": "zone-boundary point k = (0, 0, 1.5)", "distance_to_the_next_valence_band_eV": 0.1}, "ground_state": {"method": "r²SCAN", "program": "dft", "energy_above_hull_meV_per_atom": 4, "magnetic_order": "none"}, "run_times": {"this_property": ["r²SCAN single point with band energies, 5 runs (25 atoms, 32 k-points): from 10 s (bands at 35 k-points) to 59 s (bands at 320 k-points) on 16 vCPUs (AMD EPYC), summing to 2.8 min.", "r²SCAN single point with band energies (25 atoms, 32 k-points, bands at 1 k-point): 12 s on 4 vCPUs (AMD EPYC).", "BoltzTraP2, band interpolation and Boltzmann transport (25 atoms, 10 bands, 456 irreducible k-points): 6 s on 4 vCPUs (AMD EPYC).", "Together these used 46 vCPU-minutes."]}}